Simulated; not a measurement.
{"formula": "LaRhCu4", "space_group": "Cmmm", "property": "optical response and colour of a metal", "method": {"name": "r²SCAN", "program": "dft", "known_error": "In our tests on 21 metals, its reflectance near 633 nm missed the measured one by 4 percentage points in the median, but by 19 to 28 in copper, TiN and AuAl₂, and in an earlier test by 38 in VN."}, "notes": ["The spectrum is that of independent particles, without local fields or spin–orbit coupling. The free electrons' damping isn't calculated, but taken as 0.1 eV. The transitions between bands are smeared by 0.1 eV, and their lifetimes, which would smooth peaks and dips, are left out.", "A reflectance is a flat surface's at normal incidence, and the colour is that of its mirror reflection in daylight. They and ε are means over polarisations. The film is free-standing and has that mean ε, and the sunlight is AM1.5G. The sphere is far smaller than the wavelength, and a value for a range is a mean over photon energy.", "r²SCAN puts the filled d bands of Cu too high, so any transitions from them begin too low, in a true metal by some tenths of an eV. r²SCAN misplaces the f levels of La, so the transitions from or to them are unreliable.", "The lowest plasmon is taken as the first energy at which ε₁ rises through zero with an ε₂ under 2, or under 5 if that zero is sharp. The strongest peak of energy loss can lie far higher. Over 8 eV ε₁ often grazes zero, so the plasmon can be many eV wide, and another zero could have counted. Its energy hasn't been tested against measurement."], "structure": {"cell": {"a": 4.942, "b": 9.417, "c": 4.025}, "sites": [["La", "2a", 0, 0, 0], ["Rh", "2c", 0.5, 0, 0.5], ["Cu", "4f", 0.25, 0.25, 0.5], ["Cu", "4i", 0, 0.3233, 0]], "relaxed_in": "r²SCAN", "starting_structure": "a guess, made by putting other elements into another crystal's structure, and relaxing or resizing it with learned potentials"}, "values": {"unscreened_plasma_energy_of_free_electrons_eV": 4.43, "least_unscreened_plasma_energy_over_polarisations_eV": 3.22, "polarisation_of_plasmon_and_onset": "along c", "lowest_plasmon_eV": 9.33, "interband_onset_eV": null, "reflectance_percent": {"450 nm": 59, "550 nm": 65, "633 nm": 65, "650 nm": 65}, "permittivity_at_633_nm": {"ε1": -7.6, "ε2": 28}, "interband_ε2": {"0.5 eV": 58, "0.75 eV": 56, "1 eV": 24, "1.25 eV": 21, "1.5 eV": 32, "2 eV": 26, "3 eV": 11, "5 eV": 6.2}, "plasmonic_quality_−ε1/ε2_at_633_nm": 0.27, "colour_CIELAB": {"L*": 84, "a*": -1, "b*": 4, "C*": 4}, "sunlight_absorbed_by_an_opaque_piece_percent": 37, "daylight_through_a_10_nm_film_percent": 19, "width_of_hyperbolic_range_eV": 0.0, "absorption_of_a_small_sphere_in_water_um2_per_um3": {"400 to 700 nm": 16, "700 to 1350 nm": 4.1}, "mean_interband_ε2_from_800_to_2500_nm": 37}, "ground_state": {"method": "r²SCAN", "program": "dft", "energy_above_hull_meV_per_atom": 0, "magnetic_order": "none"}, "notes_on_the_results": {"notes": ["The free electrons' plasma energy is 4.43 eV (4.0 along a, 3.2 along b and 5.7 along c). The plasmon is given for light polarised along c, where the crystal conducts best. That polarisation's ε₁ first rises through zero at 8.07 eV, but with an ε₂ of 2.5 that is too damped to count as a plasmon. With such a loss a zero counts only if its width is under a fifth of its energy, and this one's width is 3.54 eV. The lowest zero that is sharp, or has little loss, is the plasmon at 9.33 eV.", "Up to 8 eV, the mean ε₂ of the transitions between bands has local peaks of 70 at 0.6 eV and 34 at 1.6 eV. For light polarised along c, the ε₂ of the transitions between bands is already over 1 at 0.3 eV, the lowest energy that is looked at, so no onset is given. A clear window, in which it stays under 1 just above the plasmon, is looked for only where the plasmon lies under 5 eV.", "At 633 nm, depending on the polarisation, it reflects 61% along a, 67% along b and 68% along c, a contrast of 7 points.", "The absorption of a small sphere of it in water has no strong, clear peak between 0.5 and 5 eV, but rises to 80 μm² per μm³ by 5 eV. The sphere's plasmon needs ε₁ near −3.5 and a small ε₂.", "From 0.96 eV to 1.95 eV, ε₁ is negative for one polarisation and positive for another, and that is the widest of several such stretches. But to count as hyperbolic it has to be larger in size than ε₂ in both, and no such range is 0.05 eV wide. Within that stretch it comes nearest at 1.26 eV, where ε is 14 + 21i along a, 19 + 24i along b and −18 + 22i along c."]}, "run_times": {"this_property": ["r²SCAN single point with independent-particle optics (6 atoms, 720 k-points, 46 empty bands): 16 min on 4 vCPUs (AMD EPYC)."]}}